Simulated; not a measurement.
{"formula": "Ba2ZnAs2", "space_group": "Ibam", "property": "electronic permittivity and Born charges", "method": {"name": "HSE06 perturbation theory, with the ions held, on the structure from r²SCAN+rVV10", "program": "dft", "known_error": "In our tests of HSE06 on 19 crystals without moments, the electronic permittivity was typically 2% from the measured one, and at worst 35% too low."}, "notes": ["The structure's stability wasn't tested in HSE06."], "caution": "Some of these results are doubtful; see the notes after them.", "structure": {"cell": {"a": 6.873, "b": 13.428, "c": 6.545}, "sites": [["Ba", "8j", 0.1959, 0.3609, 0], ["Zn", "4a", 0, 0, 0.25], ["As", "8j", 0.2012, 0.1074, 0]], "relaxed_in": "r²SCAN+rVV10", "starting_structure": "a measured one from the Crystallography Open Database"}, "values": {"electronic_permittivity": null, "refractive_index": null, "principal_refractive_indices": null, "birefringence": null, "reflectance_below_the_gap": null, "electronic_polarisability_Å3_per_formula_unit": null, "electronic_permittivity_tensor": null, "born_charges_e": null}, "ground_state": {"method": "r²SCAN+rVV10", "program": "dft", "energy_above_hull_meV_per_atom": 0, "magnetic_order": "none"}, "notes_on_the_results": {"notes": ["The numbers that follow are only as calculated, and are too unsure to count as results. The response to a field didn't converge with the k-points of our usual mesh, and no finer one was run.", "Electronic permittivity ε∞, with the ions held: 7.85 along a, 7.76 along b and 9.39 along c, with a mean of 8.33. Well below the gap and above the vibrations, the mean gives a refractive index of 2.886, and the birefringence is 0.278.", "Born charges in e, as means over directions: Ba +2.61 (principal values +2.19, +2.71 and +2.94), Zn +1.62 (principal values +1.13, +1.28 and +2.45), As −3.42 (principal values −3.94, −3.72 and −2.61).", "Where the gap without exact exchange is narrow or closed, as it is here, HSE06's electronic permittivity can be far off.", "The remaining notes are on the crystal's structure and ground state.", "Learned potentials relaxed some other structures of this formula and put them higher, and DFT didn't calculate them, so one may still be lower.", "At its size, the gap in r²SCAN+rVV10 is typically 20 to 40% too narrow, by our tests, and can be under half the real one."]}, "run_times": {"this_property": ["HSE06 single point (10 atoms, 32 k-points): 13 s on 16 vCPUs (AMD EPYC).", "HSE06 DFPT permittivity and Born charges with their ground state (10 atoms, 32 k-points): 17 min on 32 vCPUs (AMD EPYC).", "Together these used 9.0 vCPU-hours."]}}